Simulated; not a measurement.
{"capacitor": "A film of polar (Pca2₁) HfO₂ (001), 8 cation planes thick, at the polar bulk's lattice, between Mo(110) electrodes, with 1/2 O removed and 1/2 N added for each outermost cation at the top face", "model": "It's a periodic stack at 0 K, which starts as one domain with abrupt, coherent interfaces, though the search may move their outermost anions. One slab of the electrode joins the film's top to the next image's bottom, which shorts the capacitor. The cell's area is 78.5 Å², each plane has 6 of the film's cations, and the electrodes are strained onto it. Unless a change is named, the film starts stoichiometric, with each face ending in half of a plane of O, one for each outermost cation. Polarisation is counted from the cubic fluorite's, with every O kept between its two planes of cations.", "method": "Plane-wave PAW DFT in VASP 6.6.1 at 520 eV, with 2 irreducible k-points, Gaussian smearing of 0.15 eV and no spin. For each face the learned potential PET-MAD proposed structures, from a basin-hopping search of the registry and the outermost atoms' places, at one orientation of the electrode. Where it found several low ones, they were ranked by three DFT steps each, in a film of 6 cation planes whose middle was held as in the bulk. The whole stack's atoms and its third cell vector were then relaxed in r²SCAN+rVV10, with PET-MAD proposing the steps. Every other method is a single point on that structure. A barrier is the distance from the Fermi level to the film's band edge, extrapolated to its outermost cations along the straight line of the electrostatic potential at its middle's atoms, whose slope is the field. In a polar (001) fluorite that line is fitted with a tail from each face, which falls to 31% a plane, so its field is the one that the middle would have without the faces' distortions. r²SCAN+rVV10's edges are those of a crystal that repeats the film's middle, on a Γ-centred mesh and without spin–orbit coupling. Each other method's edges are those, moved by its difference from r²SCAN+rVV10 in the bulk. r²SCAN+rVV10, PBEsol, LDA and RPBE, whose gaps are too small, are each self-consistent in the whole stack, as is TASK, whose gap is wider. The values with HSE06's edges keep r²SCAN+rVV10's potential and Fermi level in the stack. The polarisation is the Berry phase of the crystal that repeats the middle, and the displacement field adds the electrons' response to the film's field, by PBEsol's optical permittivity. A layer's offset is null where it lacks a fifth or more of the bulk's anions. A contact is a pair within 1.2 times the sum of its covalent radii, and isn't a bond where anions lie between two metals.", "known_errors": "These ideal interfaces miss our marks against measured ones, which are rough, oxidised and full of defects. Our 52 barriers with HSE06's edges are a mean of 0.6 eV (28%) off, counting three that we couldn't calculate as wholly wrong, and their changes between electrodes 0.47 eV (94%), with 71% of signs right. In GaN the Fermi level always came out too near the valence band, by up to 1.2 eV. In our own tests, HSE06 in the whole stack differed from its edges alone by a mean of 0.15 eV, and by up to 0.7 (25%). An electrode twice as thick moved two stacks' barriers by up to 0.07 eV (3%), and Quantum ESPRESSO matched VASP's PBEsol barriers to a mean of 0.01 eV (under 1%). The barriers' changes on switching also miss our mark. Eight are a mean of 0.7 eV (130%) from measured ones, which is worse than guessing no change. SrRuO₃'s screening length on BaTiO₃ is 2.1 and 3.4 times two measured ones. An electrode twice as thick moved two stacks' changes by 0.05 eV (14 and 10%). The four built-in voltages that we checked against measurements were a mean of 1.3 V (about 190%) off, and two had the wrong sign. These energies have no measured values to be checked against. Faces of nearly the same energy can have very different barriers, and the search can miss a lower one. Between HfO₂, Hf₀.₅Zr₀.₅O₂ and ZrO₂ on one electrode, beyond the usual shift between those films, 30% of the barriers differed by over 0.25 eV (14% of their mean), and the worst by 2.5 eV, which can reverse the change on switching. So such a difference may come from the face that was found, and not from the film or electrode.", "numerical_checks": {"polarised_upwards": "The relaxation took 10 DFT points, and left a largest force of 0.027 eV/Å. With the faces' tails fitted, r²SCAN+rVV10's voltage across the film, as the top's barrier less the bottom's, is -0.30 V, where a plain line gives -0.45. A single point with spin, repeated with a tighter tolerance as it hadn't settled, ended with no moment over 0.05 µB. A finer k-mesh moves PBEsol's barriers by up to 0.030 eV (0.7% of its gap), and the voltage across the film from -0.231 to -0.269 V (by 16%).", "polarised_downwards": "The relaxation took 10 DFT points, and left a largest force of 0.015 eV/Å. With the faces' tails fitted, r²SCAN+rVV10's voltage across the film, as the top's barrier less the bottom's, is -0.27 V, where a plain line gives -0.07. A single point with spin ended with no moment over 0.05 µB. A finer k-mesh moves PBEsol's barriers by up to 0.027 eV (0.6% of its gap), and the voltage across the film from -0.259 to -0.284 V (by 10%)."}, "the_film's_bulk": {"lattice": "stress-free", "atoms_in_its_cell": 12, "that_cell's_r²SCAN+rVV10_edges_A": [5.221, 5.012, 5.035], "angles_deg": [90.0, 90.0, 90.0], "gaps_eV": {"r²SCAN+rVV10": 4.95, "PBEsol": 4.36, "LDA": 4.28, "RPBE": 4.54, "TASK": 5.82, "HSE06": 6.12}, "the_polar_phase's_r²SCAN+rVV10_polarisation_across_the_film_uC_per_cm2": 54.8, "its_PBEsol_optical_permittivity": 5.0}, "the_electrodes": {"crystal": "bcc Mo", "face": "Mo(110)", "r²SCAN+rVV10_bulk_a_b_c_A": [3.14, 3.14, 3.14], "principal_strains_to_fit_the_film_percent": [2.1, 0.3], "atomic_planes": 5, "atoms_in_its_first_plane": {"Mo": 11}}, "on_switching": {"about": "Each polarity has its own lowest interfaces, so these include any change in their bonding or registry, which a real electrode may not follow. The effective screening length is ε₀ times the barrier's change over the displacement field's, and is negative where that bonding outweighs the imperfect screening.", "the_bottom_electrode": {"electron_barrier_with_the_polarisation_pointing_away_less_towards_it_eV": {"r²SCAN+rVV10": -0.55, "PBEsol": -0.52, "LDA": -0.52, "RPBE": -0.53, "TASK": -0.59, "the_methods_agree_in_sign": "yes", "PBEsol_on_a_finer_k-mesh": -0.52}, "r²SCAN+rVV10_effective_screening_length_A": -0.045}, "the_top_electrode": {"electron_barrier_with_the_polarisation_pointing_away_less_towards_it_eV": {"r²SCAN+rVV10": 0.57, "PBEsol": 0.49, "LDA": 0.49, "RPBE": 0.52, "TASK": 0.65, "the_methods_agree_in_sign": "yes", "PBEsol_on_a_finer_k-mesh": 0.5}, "r²SCAN+rVV10_effective_screening_length_A": 0.047}, "built-in_voltage_as_the_top's_electron_barrier_less_the_bottom's_interpolated_to_no_displacement_field_V": {"r²SCAN+rVV10": -0.29, "PBEsol": -0.24, "LDA": -0.25, "RPBE": -0.26, "TASK": -0.32, "the_methods_agree_in_sign": "yes"}, "mean_of_the_two_electron_barriers_upwards_less_downwards_eV": {"r²SCAN+rVV10": -0.56, "PBEsol": -0.51, "LDA": -0.51, "RPBE": -0.52, "TASK": -0.62, "the_methods_agree_in_sign": "yes"}, "energy_polarised_upwards_less_downwards_J_per_m2": {"r²SCAN+rVV10": 0.04, "PBEsol": 0.02, "LDA": -0.02, "RPBE": 0.1, "the_methods_agree_in_sign": "too close to tell", "PBEsol_on_a_finer_k-mesh": -0.01}, "r²SCAN+rVV10_voltage_on_the_top_electrode_that_would_make_both_equally_stable_to_first_order_V": -0.04}, "what_the_change_does": {"about": "These are against the same capacitor with no change. The changed face was searched afresh, so they include any change in its reconstruction or registry, which can outweigh a small change's own effect. The O goes to O₂ and the N comes from N₂ at 0 K, with no zero-point energy or correction of the molecule's binding.", "without_the_change": "It stays polar, with 105% of the bulk's polarisation across its middle.", "polarised_upwards": {"outcome": "It stays polar, with 95% of the bulk's polarisation across its middle.", "shift_of_the_top's_electron_barrier_eV": {"r²SCAN+rVV10": -0.85, "PBEsol": -0.77, "LDA": -0.76, "RPBE": -0.79, "TASK": -0.95, "the_methods_agree_in_sign": "yes"}, "energy_of_the_change_eV_for_each_atom_replaced": {"r²SCAN+rVV10": 2.21, "PBEsol": 1.96, "LDA": 2.02, "RPBE": 2.19, "the_methods_agree_in_sign": "yes", "PBEsol_on_a_finer_k-mesh": 1.93}}, "polarised_downwards": {"outcome": "It stays polar, with 103% of the bulk's polarisation across its middle.", "shift_of_the_top's_electron_barrier_eV": {"r²SCAN+rVV10": 0.15, "PBEsol": 0.15, "LDA": 0.15, "RPBE": 0.15, "TASK": 0.17, "the_methods_agree_in_sign": "yes"}, "energy_of_the_change_eV_for_each_atom_replaced": {"r²SCAN+rVV10": 2.15, "PBEsol": 1.94, "LDA": 2.04, "RPBE": 2.03, "the_methods_agree_in_sign": "yes", "PBEsol_on_a_finer_k-mesh": 1.95}}}, "polarised_upwards": {"outcome": "It stays polar, with 95% of the bulk's polarisation across its middle.", "between_the_outermost_cation_planes_A": 17.51, "barriers_at_the_bottom_and_top_eV": {"HSE06's edges on r²SCAN+rVV10's line-up": {"for_electrons": [2.24, 1.94], "for_holes": [3.88, 4.18]}, "r²SCAN+rVV10": {"for_electrons": [1.82, 1.52], "for_holes": [3.14, 3.43]}, "PBEsol": {"for_electrons": [1.54, 1.31], "for_holes": [2.83, 3.06]}, "LDA": {"for_electrons": [1.47, 1.24], "for_holes": [2.81, 3.04]}, "RPBE": {"for_electrons": [1.68, 1.42], "for_holes": [2.87, 3.13]}, "TASK": {"for_electrons": [2.27, 1.92], "for_holes": [3.55, 3.91]}, "PBEsol_on_a_finer_k-mesh": {"for_electrons": [1.58, 1.31], "for_holes": [2.8, 3.06]}}, "upward_field_in_the_film_MV_per_cm": {"r²SCAN+rVV10": -1.7, "PBEsol": -1.3, "LDA": -1.3, "RPBE": -1.5, "TASK": -2.0}, "r²SCAN+rVV10_in_the_middle": {"upward_polarisation_of_its_structure_at_no_field_uC_per_cm2": 51.8, "upward_displacement_field_uC_per_cm2": 51.1, "strain_across_the_film_percent": 0.0}, "r²SCAN+rVV10_cation_planes_from_the_bottom": {"height_A": [0.0, 2.49, 5.02, 7.54, 10.06, 12.57, 15.1, 17.51], "cations'_offset_above_their_layer's_anions_A": [null, 0.26, 0.27, 0.27, 0.28, 0.28, 0.28, null], "that_offset_in_the_bulk_A": [0.29, 0.29, 0.29, 0.29, 0.29, 0.29, 0.29, 0.29], "states_at_the_Fermi_level_per_eV_and_cation": [0.11, 0.0065, 0.00033, 3e-05, 7.9e-05, 0.00096, 0.016, 0.18], "cations'_mean_Bader_charge_e": [2.44, 2.66, 2.66, 2.66, 2.66, 2.66, 2.64, 2.24]}, "r²SCAN+rVV10_interfaces": {"bottom": {"outermost_cations_to_the_electrode's_first_plane_A": 2.78, "that_plane's_buckling_A": 0.31, "outermost_non-metals'_heights_beyond_those_cations_A": {"O": [1.1, 1.16, 1.2, 1.3, 1.32, 1.45]}, "contacts_from_the_film_to_the_electrode": [{"pair": "O–Mo", "per_nm2": 19.1, "shortest_and_mean_A": [2.07, 2.19]}, {"pair": "Hf–Mo", "per_nm2": 28.0, "shortest_and_mean_A": [2.91, 3.42]}], "Bader_charge_of_the_electrode's_nearer_half_e_per_nm2": 2.99, "outermost_non-metals'_mean_Bader_charges_e": {"O": -1.24}, "search": "PET-MAD relaxed 192 structures, and DFT tried 4. In J/m² over the chosen one they had 0.00, 0.05, 0.14, 0.19 in r²SCAN+rVV10, roughly, and 0.00, 0.03, 0.08, 0.10 on PET-MAD."}, "top": {"outermost_cations_to_the_electrode's_first_plane_A": 2.49, "that_plane's_buckling_A": 0.55, "outermost_non-metals'_heights_beyond_those_cations_A": {"N": [0.99, 1.01, 1.31], "O": [0.23, 0.35, 0.86]}, "contacts_from_the_film_to_the_electrode": [{"pair": "N–Mo", "per_nm2": 11.5, "shortest_and_mean_A": [2.07, 2.17]}, {"pair": "O–Mo", "per_nm2": 6.4, "shortest_and_mean_A": [2.17, 2.27]}, {"pair": "Hf–Mo", "per_nm2": 30.6, "shortest_and_mean_A": [2.76, 3.21]}], "the_film_is_reconstructed_here": "Its atoms under the outermost cations lie up to 0.6 Å from the bulk's sites.", "Bader_charge_of_the_electrode's_nearer_half_e_per_nm2": 1.73, "outermost_non-metals'_mean_Bader_charges_e": {"N": -1.52, "O": -1.27}, "search": "PET-MAD relaxed 192 structures, and DFT tried 4. In J/m² over the chosen one they had 0.00, 0.15, 0.22, 0.16 in r²SCAN+rVV10, roughly, and 0.00, 0.08, 0.09, 0.19 on PET-MAD."}}, "r²SCAN+rVV10_structure": {"formula": "O93Hf48N3Mo55", "cell_A": [[5.221, 0.0, 0.0], [0.0, 15.035, 0.0], [-2.057, 2.18, 31.513]], "only_these_atoms_are_printed": "those from 0.7 Å inside the outermost cations' planes to 3.7 Å outside", "atoms_x_y_z_A": "Mo 0.66 4.51 -2.95; Mo 3.41 3.03 -2.94; Mo 2.12 11.24 -2.86; Mo 3.88 0.48 -2.83; Mo 4.91 9.92 -2.81; Mo 2.44 8.41 -2.73; Mo 0.97 1.74 -2.72; Mo 1.54 14.22 -2.71; Mo 2.99 5.74 -2.68; Mo 5.17 7.04 -2.67; Mo 4.37 12.56 -2.64; O 1.35 9.85 -1.45; O 3.37 14.10 -1.32; O 4.10 8.63 -1.30; O 0.75 3.32 -1.20; O 3.30 4.17 -1.16; O 0.65 13.26 -1.10; Hf 5.06 4.87 -0.07; Hf 5.06 14.94 -0.02; Hf 2.43 2.60 -0.02; Hf 2.45 12.61 -0.02; Hf 2.60 7.52 0.04; Hf 5.11 9.96 0.09; O 0.83 6.57 0.61; Hf 2.51 10.16 17.36; Hf 5.15 7.23 17.37; Hf 0.12 2.64 17.52; Hf 2.76 0.00 17.55; Hf 2.79 4.85 17.62; Hf 0.19 12.60 17.65; O 1.99 1.88 17.74; O 4.63 0.80 17.86; O 1.83 6.64 18.37; N 4.69 5.35 18.50; N 4.13 10.88 18.52; N 1.62 13.67 18.82; Mo 2.86 12.15 19.80; Mo 1.15 5.23 19.87; Mo 1.88 2.47 19.90; Mo 0.52 10.67 19.91; Mo 3.77 6.77 19.92; Mo 1.11 8.08 19.94; Mo 3.45 9.40 20.00; Mo 4.13 3.86 20.01; Mo 4.66 1.13 20.05; Mo 0.01 13.53 20.24; Mo 2.35 14.86 20.35"}}, "polarised_downwards": {"outcome": "It stays polar, with 103% of the bulk's polarisation across its middle.", "between_the_outermost_cation_planes_A": 17.53, "barriers_at_the_bottom_and_top_eV": {"HSE06's edges on r²SCAN+rVV10's line-up": {"for_electrons": [2.79, 2.52], "for_holes": [3.36, 3.63]}, "r²SCAN+rVV10": {"for_electrons": [2.36, 2.09], "for_holes": [2.61, 2.88]}, "PBEsol": {"for_electrons": [2.06, 1.81], "for_holes": [2.33, 2.59]}, "LDA": {"for_electrons": [2.0, 1.73], "for_holes": [2.31, 2.58]}, "RPBE": {"for_electrons": [2.21, 1.94], "for_holes": [2.37, 2.63]}, "TASK": {"for_electrons": [2.86, 2.57], "for_holes": [2.99, 3.28]}, "PBEsol_on_a_finer_k-mesh": {"for_electrons": [2.09, 1.81], "for_holes": [2.3, 2.58]}}, "upward_field_in_the_film_MV_per_cm": {"r²SCAN+rVV10": -1.6, "PBEsol": -1.5, "LDA": -1.5, "RPBE": -1.5, "TASK": -1.6}, "r²SCAN+rVV10_in_the_middle": {"upward_polarisation_of_its_structure_at_no_field_uC_per_cm2": -56.6, "upward_displacement_field_uC_per_cm2": -57.3, "strain_across_the_film_percent": -0.2}, "r²SCAN+rVV10_cation_planes_from_the_bottom": {"height_A": [0.0, 2.47, 4.98, 7.49, 10.0, 12.52, 15.04, 17.53], "cations'_offset_above_their_layer's_anions_A": [null, -0.31, -0.3, -0.3, -0.3, -0.29, -0.28, null], "that_offset_in_the_bulk_A": [-0.29, -0.29, -0.29, -0.29, -0.29, -0.29, -0.29, -0.29], "states_at_the_Fermi_level_per_eV_and_cation": [0.18, 0.0071, 0.00061, 4.5e-05, 2e-05, 0.00026, 0.0056, 0.096], "cations'_mean_Bader_charge_e": [2.3, 2.65, 2.66, 2.66, 2.66, 2.66, 2.65, 2.44]}, "r²SCAN+rVV10_interfaces": {"bottom": {"outermost_cations_to_the_electrode's_first_plane_A": 2.58, "that_plane's_buckling_A": 0.39, "outermost_non-metals'_heights_beyond_those_cations_A": {"O": [0.27, 0.3, 0.45, 0.48, 0.52, 0.86]}, "contacts_from_the_film_to_the_electrode": [{"pair": "O–Mo", "per_nm2": 8.9, "shortest_and_mean_A": [2.06, 2.13]}, {"pair": "Hf–Mo", "per_nm2": 28.0, "shortest_and_mean_A": [2.82, 3.23]}], "Bader_charge_of_the_electrode's_nearer_half_e_per_nm2": -0.26, "outermost_non-metals'_mean_Bader_charges_e": {"O": -1.25}, "search": "PET-MAD relaxed 192 structures, and DFT tried 4. In J/m² over the chosen one they had 0.02, 0.00, 0.07, 0.08 in r²SCAN+rVV10, roughly, and -0.02, 0.00, 0.01, 0.01 on PET-MAD."}, "top": {"outermost_cations_to_the_electrode's_first_plane_A": 2.79, "that_plane's_buckling_A": 0.32, "outermost_non-metals'_heights_beyond_those_cations_A": {"N": [1.42, 1.42, 1.55], "O": [1.19, 1.21, 1.41]}, "contacts_from_the_film_to_the_electrode": [{"pair": "N–Mo", "per_nm2": 11.5, "shortest_and_mean_A": [2.02, 2.12]}, {"pair": "O–Mo", "per_nm2": 8.9, "shortest_and_mean_A": [2.06, 2.17]}, {"pair": "Hf–Mo", "per_nm2": 28.0, "shortest_and_mean_A": [2.92, 3.43]}], "Bader_charge_of_the_electrode's_nearer_half_e_per_nm2": 3.84, "outermost_non-metals'_mean_Bader_charges_e": {"N": -1.42, "O": -1.23}, "search": "PET-MAD relaxed 192 structures, and DFT tried 4. In J/m² over the chosen one they had 0.03, 0.00, 0.01, 0.05 in r²SCAN+rVV10, roughly, and -0.00, 0.00, 0.01, 0.06 on PET-MAD."}}, "r²SCAN+rVV10_structure": {"formula": "O93Hf48N3Mo55", "cell_A": [[5.221, 0.0, 0.0], [0.0, 15.035, 0.0], [-0.217, -6.532, 31.627]], "only_these_atoms_are_printed": "those from 0.7 Å inside the outermost cations' planes to 3.7 Å outside", "atoms_x_y_z_A": "Mo 4.91 11.94 -2.78; Mo 2.57 10.62 -2.75; Mo 1.11 3.79 -2.63; Mo 0.77 6.53 -2.62; Mo 1.49 1.06 -2.62; Mo 3.66 5.17 -2.58; Mo 3.80 2.39 -2.57; Mo 1.95 13.30 -2.54; Mo 4.43 14.79 -2.46; Mo 0.32 9.36 -2.42; Mo 3.04 7.81 -2.40; O 3.68 3.75 -0.86; O 1.03 3.90 -0.52; O 1.80 13.30 -0.48; O 4.35 14.34 -0.45; O 0.48 9.32 -0.30; O 3.11 8.10 -0.27; Hf 2.42 5.22 -0.05; Hf 5.08 2.41 -0.02; Hf 5.04 7.45 0.00; Hf 5.16 12.55 0.02; Hf 2.49 0.08 0.02; Hf 2.43 9.97 0.04; O 1.86 9.05 16.83; O 4.43 3.42 16.94; Hf 0.12 0.08 17.45; Hf 2.62 2.43 17.51; Hf 2.77 12.46 17.55; Hf 2.83 7.38 17.55; Hf 0.25 10.08 17.56; Hf 0.20 5.11 17.57; O 1.97 5.80 18.72; O 4.52 6.64 18.74; O 4.36 12.19 18.94; N 1.23 1.39 18.95; N 1.84 10.96 18.96; N 3.98 0.05 19.08; Mo 0.17 2.86 20.16; Mo 2.33 4.22 20.24; Mo 0.90 12.37 20.26; Mo 3.60 10.80 20.27; Mo 4.25 8.21 20.27; Mo 2.91 1.39 20.28; Mo 0.46 0.04 20.35; Mo 3.33 13.65 20.36; Mo 1.31 9.51 20.38; Mo 1.86 6.94 20.47; Mo 4.62 5.46 20.47"}}, "run_times": ["r²SCAN+rVV10 relaxation of the film's bulk crystal in VASP (12 atoms): 678 s on 32 vCPUs (AMD EPYC).", "r²SCAN+rVV10, PBEsol, LDA, RPBE, TASK band edges of the film's bulk crystal in VASP (12 atoms): 100 s on 32 vCPUs (AMD EPYC).", "HSE06 band edges of the film's bulk crystal in VASP (12 atoms): 1,671 s on 32 vCPUs (AMD EPYC).", "r²SCAN+rVV10 Berry phases and PBEsol optical permittivity of the film's bulk crystal in VASP (12 atoms): 1,045 s on 32 vCPUs (AMD EPYC).", "r²SCAN+rVV10 relaxation of an electrode's bulk crystal in VASP (2 atoms): 164 s on 16 vCPUs (AMD EPYC).", "r²SCAN+rVV10 relaxation and single points of a molecule in VASP, 2 runs (2 atoms): 178 to 313 s each on 16 vCPUs (AMD EPYC).", "search for an interface's structure with the learned potential PET-MAD, 4 runs (127 atoms): 601 to 804 s each on 32 vCPUs (AMD EPYC, Intel Xeon).", "first relaxation of a capacitor with the learned potential PET-MAD, 18 runs (163 to 199 atoms): 17 to 64 s each on 8 vCPUs (AMD EPYC, Intel Xeon).", "r²SCAN+rVV10 relaxation of a capacitor in VASP, with steps from PET-MAD, 20 runs (163 to 199 atoms): 1,225 to 11,877 s each on 32 vCPUs (AMD EPYC, Intel Xeon).", "r²SCAN+rVV10 single point of a capacitor in VASP, with Bader charges by critic2, 3 runs (199 atoms): 1,245 to 2,611 s each on 32 vCPUs (AMD EPYC, Intel Xeon).", "PBEsol, LDA, RPBE single points of a capacitor in VASP, 3 runs (199 atoms): 1,442 to 1,865 s each on 32 vCPUs (AMD EPYC, Intel Xeon).", "PBEsol single point of a capacitor in VASP, 3 runs (199 atoms): 1,121 to 1,972 s each on 32 vCPUs (AMD EPYC, Intel Xeon).", "r²SCAN+rVV10 single point of a capacitor with spin in VASP, 3 runs (199 atoms): 2,649 to 3,885 s each on 32 vCPUs (AMD EPYC, Intel Xeon).", "tighter r²SCAN+rVV10 single point of a capacitor with spin in VASP (199 atoms): 5,187 s on 32 vCPUs (AMD EPYC).", "TASK single point of a capacitor in VASP, 3 runs (199 atoms): 1,120 to 3,171 s each on 32 vCPUs (AMD EPYC).", "r²SCAN+rVV10 band edges and Berry phase of a crystal that repeats the film's middle in VASP, 3 runs (12 atoms): 74 to 92 s each on 32 vCPUs (AMD EPYC, Intel Xeon)."]}